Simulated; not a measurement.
{"material": "Cmcm ZrSi(001) on Pnma TiSi(110)", "family": "joints between two conductors", "design": {"substrate": "TiSi", "film": "ZrSi", "fit": 1}, "method": "One abrupt interface between two stoichiometric slabs in vacuum, at 0 K, with the film strained to the substrate. Indices are on the axes of each space group's standard setting. Each crystal was relaxed beforehand in r²SCAN+rVV10 in VASP. The learned potential PET-MAD ranked its faces and endings, and with D3 chose the arrangement, and but for magnetic metals and some other magnets set the film's thinning and inner displacements and each slab's far face, which DFT holds as they are. r²SCAN+rVV10 in our DFT code (PAW, 480 eV, dipole correction) relaxed up to 6 Å on each side of the interface, and the same atoms of each slab alone, for up to three pairs of endings. The values are those of the pair with the highest work of separation less the cost of its two cuts, which is the potential's less what the bare slabs gain in DFT.", "check_against_measurements": {"summary": "The works were compared with published values for 30 pairs. The 6 pairs of solid elements, whose values rest on estimated surface energies, were 0.27 J/m² off (root mean square), but the 24 of a metal on a carbide, nitride or boride, mostly measured as liquid drops and then raised by 28% (the median by which the solid metals' calculated surface energies exceed their liquids' measured surface tensions), were 1.3 J/m² too high on average, and their differences hardly beat predicting none (1.15 against 1.26 J/m²). The work functions of 41 faces, nearly all of elements, were 0.31 eV off, and 0.11 eV too low on average. Works between other compounds, and the distance, are unchecked. About a fifth of the library was added after this comparison: most of its magnets, ordered alloys and semimetals, every crystal of over 24 atoms, and those with Pr, Nd or a noble gas.", "properties": {"work of separation": {"bar": "missed, with an error in a change of 1.18 J/m², against a bar of 0.45 and 1.44 for predicting no change", "least_change_taken_as_resolved": "1.45 J/m²"}, "contact potential": {"bar": "missed, with an error in a change of 0.41 eV, against a bar of 0.30 and 0.82 for predicting no change", "least_change_taken_as_resolved": "0.45 eV"}}}, "warnings": ["Nothing tests how far the two crystals would react in time, or whether this interface could be grown. Other faces, endings or oxygen contents can give very different values."], "substrate": {"formula": "TiSi", "space_group": "Pnma", "lattice_lengths_A": [6.5, 3.627, 4.988], "face": "(110)", "cells_in_the_ending": 1, "outer_planes_before_relaxing": "Ti, Si₂ at 0.6 Å, Ti at 1.1 Å, Ti at 1.6 Å", "on_the_relaxed_bare_face": "each element's outermost atom lies at a depth of 0.0 Å for Ti and 0.1 Å for Si", "bare_work_function_eV": 4.11}, "film": {"formula": "ZrSi", "space_group": "Cmcm", "lattice_lengths_A": [3.763, 9.933, 3.751], "face": "(001)", "cells_in_the_ending": 1, "outer_planes_before_relaxing": "ZrSi, ZrSi at 1.9 Å", "on_the_relaxed_bare_face": "each element's outermost atom lies at a depth of 0.0 Å for Si and 0.2 Å for Zr", "note": "The lattice lengths are the unstrained crystal's, and the bare levels the strained film's.", "bare_work_function_eV": 3.59}, "fit": "4 cells of ZrSi(001) on 2 of TiSi(110), with [100] along [1-10], in 74.3 Å² and 120 atoms; the film is strained by +0.4% and −1.1% in the plane and +0.6% along its normal", "values": {"work_of_separation_J_per_m2": 2.58, "shortest_distance_across_A": 2.4, "contact_potential_eV": -0.52}, "standard_errors": {"work_of_separation_J_per_m2": 0.02, "contact_potential_eV": 0.13, "shortest_distance_across_A": 0.02}, "definitions": {"work_of_separation_J_per_m2": "The energy to part the interface into two relaxed slabs, with the film still strained.", "shortest_distance_across_A": "The shortest distance between an atom of the substrate and one of the film.", "contact_potential_eV": "The film's work function less the substrate's, on the bare faces that join.", "standard_errors": "Rough allowances for tied endings, a field in a slab, charge in r²SCAN's bands or a semimetal's gap on the k-mesh. They aren't statistical, and leave out the method's own error."}, "search": ["the learned potential PET-MAD, with D3's dispersion, relaxed 32 placings of 2 pairs of endings, and has a work of separation of 3.07 J/m² for this one", "TiSi ends, before relaxing and in one cell of its face, in Ti, Si₂ at 0.6 Å, Ti at 1.1 Å, Ti at 1.6 Å", "ZrSi ends, before relaxing and in one cell of its face, in ZrSi, ZrSi at 1.9 Å"], "other_endings": ["in the same DFT with TiSi ending in Si, Ti at 0.4 Å, Ti at 0.9 Å, Si₂ at 1.4 Å (the cut goes through a plane of Si₂, and leaves it partly filled, with Si), which ranks 0.03 J/m² behind: contact potential −0.78 eV and work of separation 2.61 J/m², with a bare work function of 4.38 eV for TiSi and Si–Si nearest across (its joined cell's furthest atom, of Si, moved 1.86 Å; less sure, for a rearranged joined cell)", "another pair of endings ties with the first, in this ranking or in the potential's alone, so its values could have come first"], "bonding": "shortest distance across 2.40 Å (Si–Si, the film's atom first); contacts within 1.17 times their covalent radii and 0.7 Å of both atoms' shortest: Si–Si 4.0 per nm² at 2.40–2.55 Å, Si–Ti 9.4 per nm² at 2.46–3.02 Å, Zr–Si 9.4 per nm² at 2.52–3.05 Å, Zr–Ti 5.4 per nm² at 2.85–3.06 Å", "structure": {"cell_A": [[0.0, 7.443, 0.0], [-9.976, 0.0, 0.0], [0.0, 0.0, 38.4]], "symbols": "Ti Si Si Ti Ti Si Si Ti Ti Si Si Ti Ti Si Si Ti Ti Si Si Ti Ti Si Si Ti Ti Si Si Ti Ti Si Si Ti Ti Si Si Ti Ti Si Si Ti Ti Si Si Ti Ti Si Si Ti Ti Si Si Ti Ti Si Si Ti Ti Si Si Ti Ti Si Si Ti Zr Si Zr Si Zr Si Zr Si Zr Si Zr Si Zr Si Zr Si Zr Si Zr Si Zr Si Zr Si Zr Si Zr Si Zr Si Zr Si Zr Si Zr Si Zr Si Zr Si Zr Si Zr Si Zr Si Zr Si Zr Si Zr Si Zr Si Zr Si", "substrate_atoms": 64, "positions_from_the_learned_potential_A": [[-3.04, 5.65, 6.86], [-0.55, 4.84, 6.94], [-3.21, 0.67, 7.16], [-0.62, 7.33, 7.81], [-4.35, 2.79, 8.24], [-1.81, 2.09, 8.41], [-4.31, 5.23, 8.92], [-1.87, 4.49, 9.3], [-3.14, 7.37, 9.74], [-0.75, 6.61, 10.21], [-3.18, 2.36, 10.44], [-0.63, 1.62, 10.84], [-4.35, 4.47, 11.35], [-1.77, 3.74, 11.75], [-4.27, 6.94, 12.02], [-1.85, 6.19, 12.43], [-3.13, 1.63, 12.9], [-0.72, 0.87, 13.3], [-3.22, 4.1, 13.55], [-0.62, 3.33, 13.99], [-4.36, 6.19, 14.48], [-1.8, 5.44, 14.9], [-4.28, 1.17, 15.16], [-1.86, 0.43, 15.55], [-3.06, 3.28, 15.86], [-0.69, 2.56, 16.43], [-3.31, 5.64, 16.83], [-0.66, 4.97, 17.16], [-4.43, 0.6, 17.65], [-1.94, 7.01, 17.97], [-4.09, 3.19, 18.05], [-1.79, 1.88, 18.57], [-8.03, 5.65, 6.86], [-5.54, 4.84, 6.94], [-8.19, 0.67, 7.16], [-5.61, 7.33, 7.81], [-9.34, 2.79, 8.24], [-6.79, 2.09, 8.41], [-9.29, 5.23, 8.92], [-6.86, 4.49, 9.3], [-8.13, 7.37, 9.74], [-5.73, 6.61, 10.21], [-8.17, 2.36, 10.44], [-5.62, 1.62, 10.84], [-9.34, 4.47, 11.35], [-6.76, 3.74, 11.75], [-9.25, 6.94, 12.02], [-6.84, 6.19, 12.43], [-8.12, 1.63, 12.9], [-5.73, 0.86, 13.33], [-8.19, 4.09, 13.61], [-5.62, 3.33, 13.97], [-9.35, 6.19, 14.51], [-6.78, 5.47, 14.95], [-9.23, 1.21, 15.15], [-6.86, 0.47, 15.69], [-8.12, 3.37, 16.04], [-5.66, 2.67, 16.38], [-8.21, 5.79, 16.88], [-5.73, 5.16, 17.32], [-9.45, 0.4, 17.58], [-6.94, 7.31, 18.35], [-9.28, 2.93, 18.35], [-6.66, 2.67, 18.62], [-8.53, 4.95, 31.35], [-5.61, 4.95, 31.54], [-6.45, 3.09, 29.62], [-9.22, 3.09, 29.58], [-8.52, 4.95, 27.71], [-5.77, 4.96, 27.71], [-6.44, 3.1, 25.84], [-9.21, 3.09, 25.84], [-8.53, 4.96, 23.97], [-5.78, 4.93, 23.98], [-6.43, 3.06, 22.05], [-9.21, 3.21, 22.04], [-8.42, 5.13, 19.81], [-5.71, 4.89, 20.04], [-3.54, 3.09, 31.35], [-0.62, 3.09, 31.54], [-1.46, 1.23, 29.62], [-4.23, 1.23, 29.58], [-3.53, 3.09, 27.71], [-0.78, 3.09, 27.71], [-1.45, 1.24, 25.84], [-4.22, 1.23, 25.84], [-3.53, 3.08, 23.98], [-0.77, 3.12, 23.95], [-1.42, 1.25, 22.06], [-4.22, 1.12, 22.16], [-3.6, 3.01, 20.51], [-0.8, 3.41, 20.2], [-8.53, 1.23, 31.35], [-5.61, 1.23, 31.54], [-6.45, 6.81, 29.62], [-9.22, 6.81, 29.58], [-8.52, 1.23, 27.71], [-5.77, 1.23, 27.71], [-6.44, 6.82, 25.84], [-9.21, 6.81, 25.84], [-8.53, 1.24, 23.94], [-5.78, 1.21, 23.98], [-6.46, 6.74, 22.12], [-9.21, 6.77, 22.05], [-8.55, 1.23, 20.34], [-5.64, 1.01, 20.18], [-3.54, 6.81, 31.35], [-0.62, 6.81, 31.54], [-1.46, 4.95, 29.62], [-4.23, 4.95, 29.58], [-3.53, 6.81, 27.71], [-0.78, 6.82, 27.71], [-1.45, 4.96, 25.84], [-4.22, 4.95, 25.84], [-3.52, 6.79, 24.01], [-0.76, 6.85, 23.98], [-1.47, 5.06, 22.12], [-4.26, 4.96, 22.13], [-3.53, 6.71, 20.22], [-0.71, 6.91, 19.99]], "relaxed_positions_A": [[-3.04, 5.65, 6.86], [-0.55, 4.84, 6.94], [-3.21, 0.67, 7.16], [-0.62, 7.33, 7.81], [-4.35, 2.79, 8.24], [-1.81, 2.09, 8.41], [-4.31, 5.23, 8.92], [-1.87, 4.49, 9.3], [-3.14, 7.37, 9.74], [-0.75, 6.61, 10.21], [-3.18, 2.36, 10.44], [-0.63, 1.62, 10.84], [-4.35, 4.47, 11.35], [-1.77, 3.74, 11.75], [-4.27, 6.94, 12.02], [-1.85, 6.19, 12.43], [-3.13, 1.63, 12.9], [-0.71, 0.88, 13.31], [-3.22, 4.11, 13.56], [-0.63, 3.35, 14.01], [-4.37, 6.21, 14.51], [-1.81, 5.46, 14.91], [-4.29, 1.21, 15.18], [-1.87, 0.48, 15.56], [-3.08, 3.32, 15.88], [-0.71, 2.6, 16.46], [-3.3, 5.69, 16.87], [-0.67, 5.01, 17.16], [-4.42, 0.67, 17.69], [-1.9, 7.06, 17.99], [-4.08, 3.26, 18.09], [-1.77, 1.93, 18.61], [-8.03, 5.65, 6.86], [-5.54, 4.84, 6.94], [-8.19, 0.67, 7.16], [-5.61, 7.33, 7.81], [-9.34, 2.79, 8.24], [-6.79, 2.09, 8.41], [-9.29, 5.23, 8.92], [-6.86, 4.49, 9.3], [-8.13, 7.37, 9.74], [-5.73, 6.61, 10.21], [-8.17, 2.36, 10.44], [-5.62, 1.62, 10.84], [-9.34, 4.47, 11.35], [-6.76, 3.74, 11.75], [-9.25, 6.94, 12.02], [-6.84, 6.19, 12.43], [-8.12, 1.63, 12.9], [-5.71, 0.87, 13.33], [-8.19, 4.11, 13.62], [-5.62, 3.36, 14.01], [-9.36, 6.22, 14.52], [-6.79, 5.49, 14.97], [-9.24, 1.24, 15.18], [-6.86, 0.5, 15.67], [-8.13, 3.4, 16.07], [-5.67, 2.7, 16.43], [-8.22, 5.82, 16.91], [-5.73, 5.2, 17.36], [-9.44, 0.46, 17.61], [-6.93, 7.37, 18.34], [-9.27, 2.99, 18.4], [-6.66, 2.7, 18.69], [-8.49, 4.96, 31.45], [-5.58, 4.96, 31.63], [-6.41, 3.1, 29.72], [-9.18, 3.1, 29.68], [-8.48, 4.96, 27.81], [-5.73, 4.97, 27.81], [-6.4, 3.11, 25.94], [-9.17, 3.1, 25.94], [-8.49, 4.98, 24.06], [-5.74, 4.94, 24.06], [-6.38, 3.07, 22.11], [-9.17, 3.21, 22.13], [-8.39, 5.18, 19.87], [-5.68, 4.91, 20.1], [-3.5, 3.1, 31.45], [-0.59, 3.1, 31.63], [-1.42, 1.24, 29.72], [-4.19, 1.24, 29.68], [-3.49, 3.1, 27.81], [-0.74, 3.11, 27.81], [-1.42, 1.25, 25.94], [-4.18, 1.24, 25.94], [-3.5, 3.09, 24.07], [-0.73, 3.13, 24.04], [-1.39, 1.28, 22.14], [-4.18, 1.14, 22.22], [-3.56, 3.03, 20.55], [-0.76, 3.43, 20.29], [-8.49, 1.24, 31.45], [-5.58, 1.24, 31.63], [-6.41, 6.82, 29.72], [-9.18, 6.82, 29.68], [-8.48, 1.24, 27.81], [-5.73, 1.25, 27.81], [-6.4, 6.83, 25.94], [-9.17, 6.82, 25.94], [-8.5, 1.25, 24.05], [-5.74, 1.23, 24.05], [-6.41, 6.76, 22.19], [-9.17, 6.8, 22.13], [-8.51, 1.26, 20.38], [-5.6, 1.02, 20.22], [-3.5, 6.82, 31.45], [-0.59, 6.82, 31.63], [-1.42, 4.96, 29.72], [-4.19, 4.96, 29.68], [-3.49, 6.82, 27.81], [-0.74, 6.83, 27.81], [-1.42, 4.97, 25.94], [-4.18, 4.96, 25.94], [-3.5, 6.81, 24.09], [-0.72, 6.87, 24.06], [-1.43, 5.08, 22.2], [-4.22, 4.97, 22.18], [-3.5, 6.73, 20.26], [-0.68, 6.95, 20.05]], "largest_force_eV_per_A": 0.019}, "run_times": ["structure search with the learned potential PET-MAD and D3 (120 atoms): 210 s on 16 vCPUs (Intel Xeon).", "r²SCAN+rVV10 relaxation of a slab in our DFT code, 5 runs (56 to 120 atoms): 33 to 145 s each on 16 vCPUs (AMD EPYC).", "r²SCAN+rVV10 single point of a slab in our DFT code, 5 runs (56 to 120 atoms): 24 to 142 s each on 16 vCPUs (AMD EPYC)."]}